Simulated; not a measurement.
{"formula": "MgBeSn2P4", "space_group": "I-4", "property": "point defect", "of": {"defect": "Mg on Be's site"}, "method": {"name": "HSE06 supercell at one k-point, with the atoms held where r²SCAN left them after a search in PBEsol, and corrected for its size", "program": "VASP 6.6.1, with our DFT code for the band gap and the permittivities, and pydefect 0.10.1 for the correction", "known_error": "This sort of defect wasn't checked systematically, but donors' levels deeper than 0.1 eV were 0.3 eV from measured ones on average, and anion vacancies' 0.5 eV."}, "notes": ["Charges from +2 to −2 were calculated, in a supercell of 48 atoms whose images lie 10.5 Å apart. There, at one mean-value k-point, away from Γ, VASP relaxed 17 defect structures with PBEsol, and then, with r²SCAN, the best at each charge that the defect held. A relaxation stops, often at its first step in the second functional, once it is predicted to gain under 4 meV more in the first or 8 meV in the second, and that gain is counted. One that runs out of steps may have up to 50 meV left. The size correction (after Kumagai and Oba) uses a static permittivity of 11.4 to 11.7 by axis.", "An electron that might trap itself beside it wasn't sought. Only the nearest neighbours are listed, so longer bonds may be left out.", "The remaining notes are on the crystal's structure and ground state.", "The gap in r²SCAN is typically 20 to 30% too narrow, by our tests."], "structure": {"cell": {"a": 5.613, "c": 11.34}, "sites": [["Mg", "2a", 0, 0, 0], ["Be", "2c", 0, 0.5, 0.25], ["Sn", "2b", 0, 0, 0.5], ["Sn", "2d", 0, 0.5, 0.75], ["P", "8g", 0.2251, 0.2739, 0.1346]], "relaxed_in": "r²SCAN", "starting_structure": "a calculated one from the Open Quantum Materials Database"}, "values": {"host_band_gap_eV": 1.88, "stable_charges": [0], "transition_levels": []}, "ground_state": {"method": "r²SCAN", "program": "our DFT code", "energy_above_hull_meV_per_atom": 30, "magnetic_order": "none"}, "notes_on_the_results": {"notes": ["VASP then ran HSE06 on one of the defect's structures and on the perfect cell, with the atoms held. Those are the states that were stable in r²SCAN or might become so, and the hybrid hasn't tested any other charge. The valence-band top is the perfect cell's highest level, moved by r²SCAN's step from its k-point to the true top, and the gap of 1.9 eV is HSE06's by our DFT code. These values leave out spin–orbit coupling, which narrows the ground state's gap by 0.02 eV.", "The defect is neutral at every Fermi level, with no level found in the gap. No positive state was found to be stable in the gap. No negative state was found to be stable in the gap.", "Counting from the valence-band top, the study from r²SCAN's energies, in the same gap, has no level in the gap.", "At a charge of 0, it has 4 P at 2.47 Å, where Be had 4 P at 2.22 Å."]}, "run_times": {"this_property": ["Our DFT code, r²SCAN single point (8 atoms, 4×4×4 k-mesh): 4 s on 4 vCPUs (AMD EPYC).", "Our DFT code, HSE06 single point with band energies (8 atoms, 75 k-points, bands at 3 k-points): 85 s on 16 vCPUs (Intel Xeon).", "Our DFT code, r²SCAN single point with band energies (8 atoms, 5×5×5 k-mesh, bands at 4 k-points): 6 s on 4 vCPUs (Intel Xeon 6975P-C).", "Our DFT code, r²SCAN DFPT Γ-point phonons, permittivity and Born charges with their ground state (8 atoms, 75 k-points, further k-points of its own for the field's response): 62 s on 4 vCPUs (Intel Xeon Platinum 8488C).", "pydefect, finite-size charge corrections, 16 runs: 2 to 4 s each on 4 vCPUs, summing to 37 s.", "Its runs, timed or not, include those on the perfect crystal, and the semilocal search for the defect's structures."]}}